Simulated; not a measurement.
{"film": "amorphous HfO₂", "guest": "Sc", "charge": "+3", "method": "Plane-wave PAW DFT in our DFT code, at Γ, in fixed periodic cells with one added atom of the guest. Many starts were proposed by a learned potential, and r²SCAN found every structure here, with a cutoff of 330 eV, coarse grids and a held total spin. Energies are single points at those structures, with a free spin and the program's search for lower electronic states, in r²SCAN, r²SCAN+rVV10 and PBEsol at 570 eV, and in HSE06 and DD-PBE0 at 510 eV. (The cutoffs are smooth, and the program's warnings quote their upper ends, 10% higher.) Another method may prefer another site, spin or path than r²SCAN's. DD-PBE0 is PBE0 with 1/ε∞ of exact exchange, here 0.23. A full shell with a wide gap was tested for a magnetic state only in r²SCAN. There is no spin–orbit coupling, and no thermal or zero-point term. A cell's highest filled and lowest empty Kohn–Sham levels are given where they lie at the guest, shifted for its images, which can put them outside the gap.", "cells": "The film is modelled by 6 periodic cells, with no surface, which were chosen from 12 for a low energy and a wide gap. First the learned potential PET-MAD-S 1.6 quenched them from the melt at a median rate of about 70 K/ps, with springs to keep hot anions from pairing. r²SCAN, in an earlier build of our DFT code, then aged each by keeping whichever of over 100 local disturbances lowered it, and r²SCAN+rVV10 relaxed it to zero stress. This record uses 4 of them.", "check_against_measurements": "This film and charge haven't been checked. In the method's main check, which it missed, singly charged ions' barriers in SiO₂ and As₂Se₃ were about a quarter too low. Six looser comparisons were from 56% too low to 31% too high, and four disputed or doubtful measurements were missed by factors of 2 to 9.", "known_errors": "Cells' barriers scatter by a median 21% of their mean. A missed chain leaves a barrier too high, and a missed site too low. Searched twice as hard from another seed, 11 barriers under 2.8 eV moved by a mean of 7% (37% at worst). Higher ones are usually too high: 11 moved by a mean of 12% (39% at worst), mostly downwards. The RPA, at r²SCAN's structures, differed from 113 full shells' barriers by a mean of 4%, and VASP's r²SCAN from 14 barriers by 1%. In cells four times as large, 9 barriers at charge +1 moved by a mean of 1.4%, and 3 other saddles weren't found again. Real films have rarer and deeper traps, and other defects, than a few small cells do.", "film_alone": {"atoms_in_a_cell": {"Hf": 36, "O": 72}, "density_g_per_cm3": 9.71, "r²SCAN_permittivity_at_Γ_as_a_median_of_three_cells": {"static": 19.0, "optical": 4.43}, "gap_at_Γ_eV": {"r²SCAN": 4.46, "r²SCAN+rVV10": 4.43, "PBEsol": 3.91, "HSE06": 5.57, "DD-PBE0": 6.14}}, "definitions": "A cell's barrier is the highest top on the lowest chain of hops found that takes the guest from its lowest site to a site at least 10 Å away, and counts from the lowest site. The search, in r²SCAN, pulled the guest from the low sites in many directions, ran elastic bands between some of them, converged the saddles that mattered, and relaxed to both sides of each. The other methods were run only at the first site and r²SCAN's one or two highest tops, so they can miss their own highest. It's that atom's own barrier, with no field and no other defect. The charge is the whole cell's, and the barrier has no correction for its images. The film's strain energy is that of its atoms as they stand, with the guest taken away, over the untouched film. Its lasting change compares the last site with the first, each emptied and relaxed. Two of the film's atoms count as bonded up to 0.33 Å over their covalent radii's sum, unless both are Si, Ge, B or P and they share two or more N, O or C neighbours. A bond is listed as broken or made only if their distance also changes by over 0.5 Å, and a metal's contacts with metals, Si or Ge aren't listed.", "this_charge's_mean_energy_over_the_stablest_at_mid-gap_eV": {"r²SCAN": 0.0, "HSE06": 0.0}, "mean_barrier_eV": {"r²SCAN": 3.78, "r²SCAN+rVV10": 3.78, "PBEsol": 3.49, "HSE06": 3.83, "DD-PBE0": 3.83}, "methods_spread_percent_of_r²SCAN's": 9, "methods_agree_on_the_cells'_order": true, "rates": {"about": "log₁₀ of the rate a second of such a move, from each method's mean barrier, with an assumed prefactor of 10¹³ a second, no field, and the film and the charge unchanged. An error of 0.2 eV is 1.5 powers of ten at 400 °C.", "100 °C": {"r²SCAN": -38.1, "r²SCAN+rVV10": -38.1, "PBEsol": -34.1, "HSE06": -38.7, "DD-PBE0": -38.7, "r²SCAN's_slowest_and_fastest_cells": [-49.9, -29.0]}, "400 °C": {"r²SCAN": -15.3, "r²SCAN+rVV10": -15.3, "PBEsol": -13.1, "HSE06": -15.7, "DD-PBE0": -15.7, "r²SCAN's_slowest_and_fastest_cells": [-21.9, -10.3]}}, "by_cell": {"cell 1": {"search": "12 paths that a learned potential proposed, 319 pulls and 15 bands met 165 sites and 51 converged saddles, in 13,717 force calls, of which the last 4,941 gained little or nothing.", "barrier_eV": {"r²SCAN": 3.54, "r²SCAN+rVV10": 3.54, "PBEsol": 3.34, "HSE06": 3.65, "DD-PBE0": 3.63}, "r²SCAN": {"lowest_site": {"film's_bonds_changed": {"broken": {"Hf–O": 2}, "made": {"Hf–O": 2}}, "neighbours_Å": "O 2.02, O 2.09, O 2.10, O 2.11, O 2.23, O 2.25", "guest's_Bader_charge_e": 2.11, "cell's_moment_μB": 0, "film's_strain_energy_eV": 4.95, "atoms_within_3.6_Å_of_the_guest_xyz": "O 1.83 -0.58 -0.61; O 0.15 1.97 0.70; O 0.11 -1.08 1.80; O -0.76 -1.84 -0.68; O -0.82 0.30 -2.06; O -1.98 0.05 1.06; Hf -1.56 -2.09 1.20; O 1.73 1.66 -1.69; O 2.44 0.65 1.75; Hf 1.64 -0.14 -2.72; Hf -1.63 2.04 1.86; Hf -2.33 -1.33 -1.92; O -1.66 2.64 -1.12; Hf 3.28 1.06 -0.26; Hf 0.33 3.27 -1.07"}, "highest_top": {"distance_from_the_lowest_site_Å": 3.4, "film's_bonds_changed_since_then": {"broken": {"Hf–O": 6}, "made": {"Hf–O": 4}}, "neighbours_Å": "O 1.96, O 1.97, O 1.98, O 2.29, O 2.44, O 2.62, O 2.92", "guest's_Bader_charge_e": 2.05, "cell's_moment_μB": 0, "lowest_empty_level": {"over_the_film's_valence_edge_eV": 3.34, "share_on_the_guest": 0.37}, "film's_strain_energy_eV": 7.8, "atoms_within_3.6_Å_of_the_guest_xyz": "O -0.24 1.64 -1.04; O -1.03 -1.62 0.45; O 1.88 0.60 0.05; O 0.77 -1.61 -1.43; O -0.77 1.12 2.03; O -2.53 0.63 0.24; Hf -2.04 -0.65 1.82; O -0.01 -1.16 2.65; Hf 2.37 -0.29 -1.67; O -1.48 -0.37 -2.49; Hf -2.18 1.42 -1.76; O 2.51 -1.96 0.60; Hf -0.70 -3.31 -0.62; Hf 0.88 0.61 3.41; Hf 3.33 0.06 1.32"}, "hops": [{"top_eV": 1.67, "neighbours_at_the_top_Å": "O 1.92, O 1.92, O 1.99, O 2.08, O 2.73, O 2.76, O 2.88", "next_site_eV": 0.82, "neighbours_there_Å": "O 1.97, O 2.00, O 2.02, O 2.07, O 2.08, O 2.89, O 2.91", "guest_moves_Å": 3.4, "film's_largest_move_Å": 1.2, "lesser_sites_passed": 2}, {"top_eV": 3.54, "top_is": "the highest point of a pull or a band, as no saddle converged", "neighbours_at_the_top_Å": "O 1.96, O 1.97, O 1.98, O 2.29, O 2.44, O 2.62, O 2.92", "next_site_eV": 2.42, "neighbours_there_Å": "O 1.96, O 2.01, O 2.03, O 2.06, O 2.17, O 2.44", "guest_moves_Å": 2.9, "film's_largest_move_Å": 1.9, "lesser_sites_passed": 1}, {"top_eV": 3.07, "neighbours_at_the_top_Å": "O 1.91, O 1.93, O 1.99, O 2.07, O 2.36, O 2.45", "next_site_eV": 0.36, "neighbours_there_Å": "O 1.94, O 2.06, O 2.07, O 2.11, O 2.16, O 2.18, O 2.77", "guest_moves_Å": 2.6, "film's_largest_move_Å": 1.9, "lesser_sites_passed": 3}, {"top_eV": 3.38, "neighbours_at_the_top_Å": "O 1.88, O 1.99, O 1.99, O 2.08, O 2.48, O 2.50, O 2.54, Hf 2.72", "next_site_eV": 1.41, "neighbours_there_Å": "O 2.00, O 2.02, O 2.05, O 2.07, O 2.19, O 2.34", "guest_moves_Å": 4.2, "film's_largest_move_Å": 2.6, "lesser_sites_passed": 2}, {"top_eV": 2.83, "top_is": "the highest point of a pull or a band, as no saddle converged", "neighbours_at_the_top_Å": "O 1.96, O 2.01, O 2.05, O 2.19, O 2.53, O 2.57", "next_site_eV": 2.25, "neighbours_there_Å": "O 1.94, O 2.02, O 2.04, O 2.04, O 2.54", "guest_moves_Å": 3.1, "film's_largest_move_Å": 1.6, "lesser_sites_passed": 1}, {"top_eV": 3.19, "neighbours_at_the_top_Å": "O 1.98, O 1.99, O 1.99, O 2.58, O 2.74, O 2.75, O 2.83", "next_site_eV": 2.98, "neighbours_there_Å": "O 1.91, O 2.07, O 2.10, O 2.16, O 2.16, O 2.54, O 2.55", "guest_moves_Å": 1.4, "film's_largest_move_Å": 2.0, "lesser_sites_passed": 2}], "film's_bonds_changed_at_the_end": {"broken": {"Hf–O": 15}, "made": {"Hf–O": 12}}, "lasting_change_in_the_film_eV": 1.81}}, "cell 2": {"search": "5 paths that a learned potential proposed, 434 pulls and 12 bands met 165 sites and 39 converged saddles, in 15,949 force calls, of which the last 4,971 gained little or nothing.", "barrier_eV": {"r²SCAN": 3.83, "r²SCAN+rVV10": 3.83, "PBEsol": 3.59, "HSE06": 3.83, "DD-PBE0": 3.83}, "r²SCAN": {"lowest_site": {"film's_bonds_changed": {"broken": {"Hf–O": 25}, "made": {"Hf–O": 29}}, "neighbours_Å": "O 2.00, O 2.04, O 2.08, O 2.17, O 2.18, O 2.18, O 2.67", "guest's_Bader_charge_e": 2.09, "cell's_moment_μB": 0, "film's_strain_energy_eV": 3.44, "atoms_within_3.6_Å_of_the_guest_xyz": "O 1.74 0.99 -0.03; O -1.52 1.37 0.01; O 0.20 -0.06 2.06; O -1.59 -1.37 0.56; O -0.24 0.49 -2.11; O 0.50 -1.67 -1.30; O 1.83 -1.58 1.15; Hf -2.94 -0.18 -0.44; Hf 2.51 0.34 1.78; Hf 0.17 -2.22 2.31; Hf 1.49 -0.50 -2.96; Hf 1.91 -2.91 -0.49; Hf -1.49 2.60 -1.94; O 0.49 2.92 -2.01"}, "highest_top": {"distance_from_the_lowest_site_Å": 9.9, "film's_bonds_changed_since_then": {"broken": {"Hf–O": 34}, "made": {"Hf–O": 31}}, "neighbours_Å": "O 1.97, O 1.97, O 1.99, O 2.09, O 2.32, O 2.64, O 2.85", "guest's_Bader_charge_e": 2.02, "cell's_moment_μB": 0, "film's_strain_energy_eV": 5.14, "atoms_within_3.6_Å_of_the_guest_xyz": "O -0.14 -1.10 -1.63; O -1.65 -0.95 0.52; O -0.18 1.48 1.32; O 1.58 1.00 -0.94; O 1.97 -0.44 1.14; O -1.84 1.67 -0.87; Hf 1.93 1.62 1.18; O 0.23 -1.76 2.23; Hf -2.63 0.75 0.96; Hf 1.94 -0.68 -2.18; Hf -2.05 -2.01 -1.25; O 2.26 -2.18 -0.63; Hf 1.03 -2.96 0.85; O -0.65 -3.40 -0.33; O -1.96 0.61 2.90"}, "hops": [{"top_eV": 3.01, "top_is": "the highest point of a pull or a band, as no saddle converged", "neighbours_at_the_top_Å": "O 1.91, O 1.95, O 2.01, O 2.05, O 2.17, O 2.19", "next_site_eV": 0.68, "neighbours_there_Å": "O 2.04, O 2.06, O 2.06, O 2.12, O 2.12, O 2.21, O 2.94", "guest_moves_Å": 0.5, "film's_largest_move_Å": 1.5, "lesser_sites_passed": 2}, {"top_eV": 3.06, "top_is": "the highest point of a pull or a band, as no saddle converged", "neighbours_at_the_top_Å": "O 2.05, O 2.06, O 2.09, O 2.15, O 2.25, O 2.29", "next_site_eV": 1.29, "neighbours_there_Å": "O 2.07, O 2.09, O 2.09, O 2.20, O 2.21, O 2.34, O 2.36", "guest_moves_Å": 0.1, "film's_largest_move_Å": 2.1}, {"top_eV": 3.59, "top_is": "the highest point of a pull or a band, as no saddle converged", "neighbours_at_the_top_Å": "O 1.86, O 1.95, O 2.03, O 2.44, O 2.44, O 2.48", "next_site_eV": 0.98, "neighbours_there_Å": "O 2.02, O 2.04, O 2.05, O 2.19, O 2.28, O 2.31, O 2.38", "guest_moves_Å": 0.1, "film's_largest_move_Å": 0.7}, {"top_eV": 3.42, "neighbours_at_the_top_Å": "O 2.02, O 2.02, O 2.03, O 2.09, O 2.15, O 2.16", "next_site_eV": 1.55, "neighbours_there_Å": "O 2.00, O 2.08, O 2.10, O 2.10, O 2.12, O 2.21", "guest_moves_Å": 4.6, "film's_largest_move_Å": 1.7, "lesser_sites_passed": 9}, {"top_eV": 3.59, "neighbours_at_the_top_Å": "O 1.97, O 2.03, O 2.03, O 2.09, O 2.53, O 2.73, O 2.91", "next_site_eV": 2.1, "neighbours_there_Å": "O 2.01, O 2.04, O 2.07, O 2.10, O 2.14, O 2.18", "guest_moves_Å": 4.7, "film's_largest_move_Å": 0.9, "lesser_sites_passed": 4}, {"top_eV": 3.83, "neighbours_at_the_top_Å": "O 1.97, O 1.97, O 1.99, O 2.09, O 2.32, O 2.64, O 2.85", "next_site_eV": 3.44, "neighbours_there_Å": "O 1.98, O 2.00, O 2.02, O 2.19, O 2.21, O 2.29, O 2.71", "guest_moves_Å": 2.3, "film's_largest_move_Å": 1.5, "lesser_sites_passed": 2}], "film's_bonds_changed_at_the_end": {"broken": {"Hf–O": 35}, "made": {"Hf–O": 31}}, "lasting_change_in_the_film_eV": -0.12}}, "cell 3": {"search": "9 paths that a learned potential proposed, 274 pulls and 12 bands met 126 sites and 48 converged saddles, in 10,624 force calls, of which the last 4,839 gained little or nothing.", "barrier_eV": {"r²SCAN": 3.11, "r²SCAN+rVV10": 3.11, "PBEsol": 2.79, "HSE06": 3.15, "DD-PBE0": 3.15}, "r²SCAN": {"lowest_site": {"film's_bonds_changed": {"broken": {"Hf–O": 4}, "made": {"Hf–O": 2}}, "neighbours_Å": "O 1.94, O 2.04, O 2.13, O 2.16, O 2.21, O 2.90", "guest's_Bader_charge_e": 2.09, "cell's_moment_μB": 0, "film's_strain_energy_eV": 4.58, "atoms_within_3.6_Å_of_the_guest_xyz": "O -0.40 0.83 -1.71; O -1.67 -1.11 0.39; O -1.20 1.22 1.28; O 1.22 0.67 1.65; O 0.66 -2.10 -0.03; O 2.35 1.36 -1.03; O 0.64 2.99 -0.13; Hf -0.20 -2.43 1.97; O -1.02 -0.88 2.85; Hf 2.47 2.08 0.87; Hf -2.79 0.00 1.85; Hf 0.82 2.50 -2.11; Hf -0.25 1.03 3.32; Hf -1.12 3.22 0.93; O 1.96 -2.12 2.08; Hf -3.02 -1.59 -1.06"}, "highest_top": {"distance_from_the_lowest_site_Å": 6.2, "film's_bonds_changed_since_then": {"broken": {"Hf–O": 8}, "made": {"Hf–O": 9}}, "neighbours_Å": "O 1.92, O 1.93, O 1.99, O 2.07, O 2.71", "guest's_Bader_charge_e": 2.02, "cell's_moment_μB": 0, "film's_strain_energy_eV": 6.52, "atoms_within_3.6_Å_of_the_guest_xyz": "O 0.29 -0.72 1.76; O 1.06 -1.27 -0.98; O -0.09 1.98 -0.08; O -1.58 -1.29 -0.34; O -1.08 -0.12 -2.49; O 2.88 0.67 -0.30; Hf -0.41 -2.15 -2.03; O 1.18 1.06 -2.55; Hf -0.63 1.99 -2.31; Hf -0.23 -2.71 1.59; Hf -0.19 2.71 1.81; O -2.36 1.94 -1.16; Hf 2.66 -0.39 -1.99; Hf -3.25 0.03 -1.03"}, "hops": [{"top_eV": 1.41, "neighbours_at_the_top_Å": "O 1.93, O 2.06, O 2.13, O 2.38, O 2.81", "next_site_eV": 0.87, "neighbours_there_Å": "O 1.97, O 2.07, O 2.08, O 2.13, O 2.31, O 2.83, O 2.91", "guest_moves_Å": 3.0, "film's_largest_move_Å": 1.7, "lesser_sites_passed": 1}, {"top_eV": 3.11, "neighbours_at_the_top_Å": "O 1.92, O 1.93, O 1.99, O 2.07, O 2.71", "next_site_eV": 1.0, "neighbours_there_Å": "O 2.04, O 2.05, O 2.12, O 2.15, O 2.20, O 2.22, O 2.94", "guest_moves_Å": 4.8, "film's_largest_move_Å": 1.8, "lesser_sites_passed": 8}, {"top_eV": 2.98, "neighbours_at_the_top_Å": "O 2.00, O 2.09, O 2.11, O 2.13, O 2.15, O 2.16, O 2.93", "next_site_eV": 1.39, "neighbours_there_Å": "O 2.00, O 2.09, O 2.10, O 2.12, O 2.12, O 2.65, O 2.83", "guest_moves_Å": 4.9, "film's_largest_move_Å": 1.7, "lesser_sites_passed": 3}, {"top_eV": 2.19, "neighbours_at_the_top_Å": "O 1.96, O 2.05, O 2.17, O 2.19, O 2.32, O 2.44, O 2.90", "next_site_eV": 1.43, "neighbours_there_Å": "O 1.96, O 2.11, O 2.14, O 2.17, O 2.25, O 2.46", "guest_moves_Å": 0.4, "film's_largest_move_Å": 1.6}, {"top_eV": 2.75, "neighbours_at_the_top_Å": "O 2.00, O 2.09, O 2.14, O 2.15, O 2.26, O 2.34", "next_site_eV": 1.88, "neighbours_there_Å": "O 2.02, O 2.14, O 2.18, O 2.21, O 2.22, O 2.25, O 2.89", "guest_moves_Å": 1.4, "film's_largest_move_Å": 1.7, "lesser_sites_passed": 1}, {"top_eV": 2.77, "neighbours_at_the_top_Å": "O 1.97, O 1.97, O 2.20, O 2.23, O 2.33, O 2.68, O 2.86", "next_site_eV": 2.06, "neighbours_there_Å": "O 1.95, O 1.97, O 2.01, O 2.28, O 2.30, O 2.60", "guest_moves_Å": 2.2, "film's_largest_move_Å": 1.1}], "film's_bonds_changed_at_the_end": {"broken": {"Hf–O": 4}, "made": {"Hf–O": 6}}, "lasting_change_in_the_film_eV": 0.76}}, "cell 4": {"search": "10 paths that a learned potential proposed, 561 pulls and 22 bands met 254 sites and 42 converged saddles, in 23,649 force calls, of which the last 4,796 gained little or nothing. It had gone on from a lower site that was found after it first ended.", "barrier_eV": {"r²SCAN": 4.66, "r²SCAN+rVV10": 4.64, "PBEsol": 4.23, "HSE06": 4.71, "DD-PBE0": 4.71}, "r²SCAN": {"lowest_site": {"film's_bonds_changed": {"broken": {"Hf–O": 16}, "made": {"Hf–O": 19}}, "neighbours_Å": "O 1.98, O 2.04, O 2.10, O 2.20, O 2.26", "guest's_Bader_charge_e": 2.13, "cell's_moment_μB": 0, "film's_strain_energy_eV": 4.85, "atoms_within_3.6_Å_of_the_guest_xyz": "O -0.78 0.53 -1.73; O 1.97 -0.48 -0.26; O -0.68 -1.97 -0.24; O -1.36 1.54 0.80; O 1.24 1.71 0.79; Hf -2.27 1.90 -1.46; O 1.83 1.96 -1.97; Hf 2.99 1.47 -0.22; O -0.56 -2.22 2.47; O 0.02 -1.62 -2.96; Hf -0.05 3.30 0.72"}, "highest_top": {"distance_from_the_lowest_site_Å": 4.8, "film's_bonds_changed_since_then": {"broken": {"Hf–O": 6}, "made": {"Hf–O": 4}}, "neighbours_Å": "O 1.89, O 1.97, O 1.97, O 2.13, O 2.22, O 2.57", "guest's_Bader_charge_e": 2.0, "cell's_moment_μB": 0, "film's_strain_energy_eV": 6.32, "atoms_within_3.6_Å_of_the_guest_xyz": "O 0.14 -0.03 -1.89; O -1.08 0.92 1.37; O 1.23 -1.14 1.04; O 0.84 1.93 -0.30; O -1.32 -1.79 0.09; O -2.04 0.88 -1.29; Hf -0.42 1.88 -2.12; Hf 0.05 -0.03 2.90; Hf 0.43 -2.81 -0.69; O 1.84 -1.67 -1.94; Hf -0.15 2.92 1.42; O 1.14 1.63 2.64; Hf -3.19 -1.15 -0.67; O -1.41 3.22 -0.52"}, "hops": [{"top_eV": 1.22, "top_is": "the highest point of a pull or a band, as no saddle converged", "neighbours_at_the_top_Å": "O 1.91, O 1.93, O 2.02, O 2.02, O 2.83", "next_site_eV": 0.01, "neighbours_there_Å": "O 1.96, O 2.02, O 2.13, O 2.24, O 2.25", "guest_moves_Å": 0.2, "film's_largest_move_Å": 0.9, "lesser_sites_passed": 3}, {"top_eV": 2.24, "neighbours_at_the_top_Å": "O 1.97, O 2.05, O 2.09, O 2.23, O 2.46, O 2.70, O 2.81", "next_site_eV": 1.61, "neighbours_there_Å": "O 2.01, O 2.08, O 2.11, O 2.11, O 2.11, O 2.27", "guest_moves_Å": 2.9, "film's_largest_move_Å": 0.7, "lesser_sites_passed": 1}, {"top_eV": 4.66, "neighbours_at_the_top_Å": "O 1.89, O 1.97, O 1.97, O 2.13, O 2.22, O 2.57", "next_site_eV": 0.08, "neighbours_there_Å": "O 2.01, O 2.04, O 2.06, O 2.09, O 2.12, O 2.80", "guest_moves_Å": 4.3, "film's_largest_move_Å": 1.8, "lesser_sites_passed": 2}, {"top_eV": 1.72, "neighbours_at_the_top_Å": "O 2.03, O 2.05, O 2.07, O 2.17, O 2.44", "next_site_eV": 1.16, "neighbours_there_Å": "O 2.05, O 2.11, O 2.14, O 2.23, O 2.24, O 2.24, O 2.68, O 2.93", "guest_moves_Å": 2.9, "film's_largest_move_Å": 0.7, "lesser_sites_passed": 1}, {"top_eV": 4.65, "neighbours_at_the_top_Å": "O 1.85, O 1.89, O 1.95, O 2.37, O 2.51, O 2.62", "next_site_eV": 3.58, "neighbours_there_Å": "O 1.91, O 1.96, O 1.97, O 2.24, O 2.29, O 2.33, O 2.79", "guest_moves_Å": 3.2, "film's_largest_move_Å": 0.6}], "film's_bonds_changed_at_the_end": {"broken": {"Hf–O": 6}, "made": {"Hf–O": 7}}, "lasting_change_in_the_film_eV": -0.92}}}, "doubts": ["Some of these results are doubtful; see the notes after them."], "notes_on_the_results": {"doubts": ["The highest top in cell 1 is the highest point of a pull or a band, as no saddle converged, so it's rough, and more often too high than too low.", "In cell 1 the guest leaves the film damaged, so a lower way probably exists, which may be a collective one.", "In cell 3 the guest leaves the film damaged, so a lower way probably exists, which may be a collective one."]}, "run_times": ["further relaxations at one charge, in r²SCAN at the searches' cutoff, in our DFT code, 4 runs (109 atoms): 71 to 82 s each on one H100.", "a stretch of the search for hops, in r²SCAN at the searches' cutoff, in our DFT code, 10 runs (109 atoms): 393 to 1,521 s each on one H100.", "searches for saddles and their ends with a learned potential, and not DFT, 10 runs (109 atoms): 541 to 1,018 s each on one shared H100.", "saddles from proposed paths, in r²SCAN at the searches' cutoff, in our DFT code, 5 runs (109 atoms): 51 to 266 s each on one H100.", "bands that could complete a lower chain, in r²SCAN at the searches' cutoff, in our DFT code, 3 runs (109 atoms): 33 to 43 s each on one H100.", "single points in r²SCAN, with the search for lower states, in our DFT code, 17 runs (108 to 109 atoms): 130 to 902 s each on 8 vCPUs (AMD EPYC, AMD EPYC 9755, Intel Xeon).", "single points in r²SCAN, then r²SCAN+rVV10, then PBEsol, with the search for lower states, in our DFT code, 11 runs (109 atoms): 137 to 275 s each on 8 vCPUs (AMD EPYC, AMD EPYC 9755).", "single points in HSE06, then DD-PBE0, with the search for lower states, in our DFT code, 11 runs (109 atoms): 17 to 44 s each on one H100.", "relaxations of the film with the guest taken out, in r²SCAN at the searches' cutoff, in our DFT code, 5 runs (108 atoms): 265 to 727 s each on 4 vCPUs (AMD EPYC, AMD EPYC 9755)."]}